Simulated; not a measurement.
{"formula": "Hf2Te3", "space_group": "R-3", "property": "barrier to an atom's migration", "of": {"atom": "Te", "mechanism": "interstitial", "path": "the easiest"}, "method": {"name": "r²SCAN+rVV10 in a supercell, on paths from nudged elastic bands in the learned potential PET-MAD", "program": "The DFT code, with UPET 0.3.1 and ASE 3.30 for the paths", "known_error": ""}, "notes": ["The barrier is the least energy, above the lowest form of one isolated interstitial, at which the hops that were found join into an endless path. The energy to make the interstitial, its binding to other defects, and zero-point motion are left out.", "The supercell has 80 atoms and repeats every 13.9 Å, with the crystal's lattice held. The interstitial is neutral, since the crystal is a metal.", "The potential's own figures and the hops' lengths come from structures that the learned potential PET-MAD relaxed and DFT didn't. The potential was trained on r²SCAN.", "The search follows a limited number of forms and hops, and can miss a lower path.", "Fixed settings of the search for hops, unless a run says otherwise: BFGS relaxes the defect's forms to 0.015 eV/Å or for 150 steps, whichever comes first. Each hop is first relaxed halfway along, in up to 5 of the roomiest ways past the atoms in between. Only hops that may bear on a barrier, and a few more, get a band, by one of those ways. Another way gets one only if its middle lies below that band's top, so a lower way can be missed. A band starts with 5 to 9 images between its ends, and has springs of 1 eV/Å² and the improved tangent. FIRE moves it to 0.3 eV/Å or for 25 steps, and then, with its top image climbing and looser limits for the others, to 0.04 eV/Å or for 80 steps. A band that passes a resting place is split there. A top image that hasn't settled is then moved on its own, by BFGS. A hop is given up if its ends relax to other places, if over 0.12 eV/Å is left on its top image, or if an atom jumps over 2.2 Å between images. In a larger cell BFGS relaxes each form and saddle to 0.01 eV/Å or for 110 steps, with a saddle kept from moving along its unstable mode, or along its band if none is found. It counts as lost there if its fastest atom's distance to one of its 4 nearest neighbours changes by over 0.3 Å. Any band still running 120 minutes into the search is stopped, and so is any relaxation at 180 minutes.", "Fixed settings of the denser bands in PET-MAD: up to 12 hops that still have no saddle, and may decide the easiest path or the barrier that was asked for, get such bands from two starts, and keep the lower. Those have 7 to 35 images between their ends, whatever number the run has set, and springs of 5 eV/Å². FIRE moves them whole for up to 250 steps, and only then do their top images climb, by BFGS. They are given up 220 minutes into the search, and in this potential the search's other two limits on time are 180 minutes longer than usual.", "Fixed settings of DFT's correction of a hop: it takes up to 10 quasi-Newton steps, which start from the potential's force constants and move no atom over 0.2 Å. They end once the next is predicted to change the energy by under 0.02 eV, or 0.06 after the last that is allowed, and that change is added. A saddle whose first forces reach 0.15 eV/Å (rms) is also tested by a step off it, if any step is left.", "The values leave out spin–orbit coupling."], "caution": "Some of these results are doubtful; see the notes after them.", "values": {"barrier_eV": 0.58, "path_crosses_the_crystal": "in the ab plane", "hops_calculated_in_DFT": [{"between": "form B and form B", "length_Å": 1.76, "direction": "in the ab plane", "saddle_above_the_lowest_form_eV": 0.51}, {"between": "form B and form C", "atoms_move_by_Å": [1.16, 1.08], "saddle_above_the_lowest_form_eV": 0.58}, {"between": "form B and form C", "atoms_move_by_Å": [1.63, 1.5], "saddle_above_the_lowest_form_eV": 0.58}, {"between": "form B and form A", "length_Å": 1.84, "saddle_above_the_lowest_form_eV": 0.64}, {"between": "form A and form C", "atoms_move_by_Å": [1.63, 1.61], "saddle_above_the_lowest_form_eV": 0.65}, {"between": "form B and form A", "atoms_move_by_Å": [2.55, 1.9], "saddle_above_the_lowest_form_eV": 0.72}, {"between": "form A and form C", "atoms_move_by_Å": [1.56, 1.08], "saddle_above_the_lowest_form_eV": 0.73}, {"between": "form B and form A", "length_Å": 1.92, "saddle_above_the_lowest_form_eV": 0.86}], "energy_above_the_lowest_form_eV": {"form B": 0.0, "form A": 0.25, "form C": 0.58}, "neighbours_of_the_atom_that_moves_farthest": {"at_the_limiting_saddle": "3 Hf at 2.78 to 2.94 Å and 2 Te at 2.73 to 3.17 Å", "nearest_other_atom_there": "Te at 3.55 Å", "nearest_Hf_there_had_they_not_moved": "2.45 to 2.99 Å", "nearest_Hf_when_it_is_on_its_lattice_site": "4 at 2.87 to 2.92 Å"}, "by_the_learned_potential_alone": {"barrier_without_size_correction_eV": 0.42, "energies_along_the_limiting_hop_without_size_correction_eV": [0.02, 0.19, 0.42, 0.29, 0.2, 0.26, 0.35, 0.41, 0.41], "limiting_hop_bows_by_Å": 0.1}}, "structure": {"cell": {"a": 6.965, "c": 19.687}, "sites": [["Hf", "3a", 0, 0, 0], ["Hf", "3b", 0, 0, 0.5], ["Hf", "6c", 0, 0, 0.1605], ["Te", "18f", 0.0022, 0.3486, 0.9213]], "relaxed_in": "r²SCAN+rVV10", "starting_structure": "a calculated one from the Materials Project"}, "ground_state": {"method": "r²SCAN+rVV10", "program": "dft", "energy_above_hull_meV_per_atom": 11, "magnetic_order": "none"}, "notes_on_the_results": {"notes": ["As the potential relaxes it in this supercell, without DFT, the interstitial can rest in several forms. Form A is at (0.29, 0.33, 0.28), with 4 Hf at 2.80 to 3.07 Å and 4 Te at 2.87 to 3.16 Å. Form B, which is 0.02 eV higher, is at (0.27, 0.50, 0.01), with 2 Hf at 2.80 to 2.93 Å and 4 Te at 2.79 to 3.26 Å. Form C, which is 0.41 eV higher, is a pair of Te atoms 2.68 Å apart, in place of one on a site of Te.", "The potential's figures are counted from its own lowest form, which it puts 0.02 eV below the one that is lowest in r²SCAN+rVV10.", "The path passes a resting place that DFT didn't calculate, and that the potential, on a structure that it alone relaxed, puts within 0.20 eV of the lowest form. If DFT had it lower than that form, the barrier would be higher by the difference.", "The barrier isn't corrected for the strain between the defect and its periodic copies, which is often worth 0.1 eV. The potential's correction, from a cell of 320 atoms (20.8 Å), wasn't applied, since the potential misses r²SCAN+rVV10's energy for a form or saddle here by over 0.2 eV. With the larger cell's energies, the potential's own barrier would go from 0.42 to 0.49 eV. No elastic band was run there, and its forms and saddles were only relaxed again, so one of them may have turned into another.", "In the potential, and before any correction for the cell's size, the limiting hop has a resting place on the way, 0.22 eV below the saddle.", "On the potential's interstitial and saddle, r²SCAN+rVV10 found forces of 0.11 eV/Å (rms). Relaxing them in r²SCAN+rVV10 moved atoms by up to 0.13 Å. That took 2 steps for the interstitial and 2 steps for the saddle.", "Of 40 candidate hops, the potential has a finished band for 25. The search dropped 11 of the 40 beforehand, for lying over about 5 eV halfway or for sliding to another resting place. With no correction for the cell's size, it has the limiting hop's top at 0.42 eV. The lowest hops that this calculation left to the potential are one from form A to form A, in which 2 atoms move together, by 2.55 and 2.00 Å, with its top at 0.91 eV; one from form A to form A, in which 2 atoms move together, by 2.56 and 2.00 Å, at 0.98 eV; one from form B to form A, in which 2 atoms move together, by 2.00 and 1.90 Å, at 1.33 eV. Those with no finished band include one from form B to form B, of 3.85 Å, whose roughly relaxed middle lies at 0.62 eV.", "Joining hops into one network in all three directions takes 1.41 eV, by a calculation that rests partly on structures which only the potential relaxed.", "To the potential this lattice is squeezed, with a mean pressure of 2.3 GPa, which can shift its own values.", "In the supercell the potential has 0.42 eV for the saddle that limits its own easiest path, and on the same structures, with no atom moved, a second potential, PET-OMat, has 0.21 eV."]}, "run_times": {"this_property": ["The learned potential PET-MAD, relaxations and nudged elastic bands for an interstitial's hops, then single points of the smaller cell in PET-OMat (81 atoms, at least 25 paths, minima and saddles relaxed again with 321 atoms): 76 min on 16 vCPUs (AMD EPYC).", "The learned potential PET-MAD, finite-difference Hessian to precondition DFT's steps, 11 runs (81 atoms): 46 to 78 s each on 4 vCPUs, summing to 12 min.", "r²SCAN+rVV10 single point, 36 runs (81 atoms, 3×3×3 k-mesh): 1.9 to 12 min each on 16 vCPUs, summing to 3.1 h.", "Together these used 70 vCPU-hours."]}}